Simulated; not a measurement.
{"series": "Permittivity and gap: Ruddlesden–Popper Sr₅Ti₄O₁₃ with 2 La for Sr in 2 formula units, made neutral, in the lowest arrangement found, stress-free", "what_changes": "what makes it neutral", "about": "These values are gathered from the members' own records, and the series may have further members that aren't given here. A pair of members is compared in the methods that have both. The methods disagree on it if two put it in opposite orders, each by more than any stated margin, and it's otherwise too close to tell if one is within that margin. Signs are counted likewise. A percentage is null where the mean size is within the margin. Agreement between methods doesn't show that they're right.", "quantities": [{"quantity": "1000 over the mean static permittivity", "methods_and_checks": ["DFT in VASP at 0 K, in small ordered cells, from structures that the learned potential PET-MAD proposed. Each functional has its own relaxations. A ferroelectric cell's permittivity is that of one frozen domain. So a dopant or strain that makes it more polar can lower it here, and yet raise it at room temperature, by bringing the Curie point nearer. No such permittivity has a check against measurements. Of the checks against measurements that bear on such cells, r²SCAN+rVV10 passed 2 and missed 3, as the members' records say. It missed the check of changes with doping and alloying. A doped cell is one arrangement in one shape of cell, either of which can decide the sign of a change."], "members": [{"member": "2 Al for Ti", "note": "As the cell repeats, its added La and Al atoms form endless sheets of sites under 4 Å apart. Its own record lists a doubt.", "r²SCAN+rVV10": 18.9, "PBEsol": 16.9, "LDA": 20.3}, {"member": "2 Na for Sr", "note": "As the cell repeats, its added Na and La atoms form endless sheets of sites under 4 Å apart. By formal charges, its ions' shifts give a polarisation in µC/cm² of 0.4 in r²SCAN+rVV10, 1.9 in PBEsol and 1.2 in the LDA. Its own record lists a doubt.", "r²SCAN+rVV10": 10.7, "PBEsol": 8.7, "LDA": 12.7}, {"member": "2 Sc for Ti", "note": "As the cell repeats, its added La and Sc atoms form endless sheets of sites under 4 Å apart.", "r²SCAN+rVV10": 11.3, "PBEsol": 10.9, "LDA": 13.8}], "agreement": {"margin": 0.4, "all methods": {"on_each_member's_sign": {"agree": 3, "disagree": 0}, "on_each_pair's_order": {"agree": 3, "disagree": 0}}, "PBEsol against r²SCAN+rVV10": {"on_each_member's_sign": {"agree": 3, "disagree": 0}, "on_each_pair's_order": {"agree": 3, "disagree": 0}, "mean_difference": -1.47, "mean_absolute_difference_as_percent_of_the_mean_size": 10.8, "mean_absolute_difference_in_changes_between_members_as_percent_of_their_mean_size": 19.5}, "LDA against r²SCAN+rVV10": {"on_each_member's_sign": {"agree": 3, "disagree": 0}, "on_each_pair's_order": {"agree": 3, "disagree": 0}, "mean_difference": 1.97, "mean_absolute_difference_as_percent_of_the_mean_size": 14.4, "mean_absolute_difference_in_changes_between_members_as_percent_of_their_mean_size": 13.4}}}, {"quantity": "the permittivity between fields of ±1 MV/cm along the most polarisable axis", "methods_and_checks": ["DFT in VASP at 0 K, in small ordered cells, from structures that the learned potential PET-MAD proposed. Each functional has its own relaxations. Of the checks against measurements that bear on such cells, r²SCAN+rVV10 passed none and missed 1, as the members' records say. A doped cell is one arrangement in one shape of cell, either of which can decide the sign of a change."], "members": [{"member": "2 Al for Ti", "note": "As the cell repeats, its added La and Al atoms form endless sheets of sites under 4 Å apart. Its own record lists a doubt.", "r²SCAN+rVV10": 62.4, "PBEsol": 70.2, "LDA": 58.8}, {"member": "2 Na for Sr", "note": "As the cell repeats, its added Na and La atoms form endless sheets of sites under 4 Å apart. Its own record lists a doubt.", "r²SCAN+rVV10": 109.0, "PBEsol": 129.0, "LDA": 99.0}, {"member": "2 Sc for Ti", "note": "As the cell repeats, its added La and Sc atoms form endless sheets of sites under 4 Å apart.", "r²SCAN+rVV10": 96.7, "PBEsol": 109.0, "LDA": 86.0}], "agreement": {"margin": 3.0, "all methods": {"on_each_member's_sign": {"agree": 3, "disagree": 0}, "on_each_pair's_order": {"agree": 3, "disagree": 0}}, "PBEsol against r²SCAN+rVV10": {"on_each_member's_sign": {"agree": 3, "disagree": 0}, "on_each_pair's_order": {"agree": 3, "disagree": 0}, "mean_difference": 13.4, "mean_absolute_difference_as_percent_of_the_mean_size": 15.0, "mean_absolute_difference_in_changes_between_members_as_percent_of_their_mean_size": 26.2}, "LDA against r²SCAN+rVV10": {"on_each_member's_sign": {"agree": 3, "disagree": 0}, "on_each_pair's_order": {"agree": 3, "disagree": 0}, "mean_difference": -8.1, "mean_absolute_difference_as_percent_of_the_mean_size": 9.1, "mean_absolute_difference_in_changes_between_members_as_percent_of_their_mean_size": 15.2}}}, {"quantity": "the gap, in eV", "methods_and_checks": ["DFT in VASP at 0 K, in small ordered cells, from structures that the learned potential PET-MAD proposed. Each functional has its own relaxations, but for the hybrids and any G₀W₀, which are on the r²SCAN+rVV10 structures. Of the checks against measurements that bear on such cells, HSE06 passed 1 and missed none, as the members' records say. A doped cell is one arrangement in one shape of cell, either of which can decide the sign of a change."], "members": [{"member": "2 Al for Ti", "note": "As the cell repeats, its added La and Al atoms form endless sheets of sites under 4 Å apart. Its own record lists a doubt.", "r²SCAN+rVV10": 2.32, "PBEsol": 1.95, "LDA": 1.95, "HSE06": 3.45, "dielectric-dependent hybrid": 3.6}, {"member": "2 Na for Sr", "note": "As the cell repeats, its added Na and La atoms form endless sheets of sites under 4 Å apart. Its own record lists a doubt.", "r²SCAN+rVV10": 2.39, "PBEsol": 1.99, "LDA": 2.04, "HSE06": 3.56, "dielectric-dependent hybrid": 3.64}, {"member": "2 Sc for Ti", "note": "As the cell repeats, its added La and Sc atoms form endless sheets of sites under 4 Å apart.", "r²SCAN+rVV10": 2.41, "PBEsol": 2.0, "LDA": 1.93, "HSE06": 3.57, "dielectric-dependent hybrid": 3.67}], "agreement": {"margin": 0.02, "all methods": {"on_each_member's_sign": {"agree": 3, "disagree": 0}, "on_each_pair's_order": {"agree": 1, "disagree": 1, "too_close_to_tell": 1}}, "PBEsol against r²SCAN+rVV10": {"on_each_member's_sign": {"agree": 3, "disagree": 0}, "on_each_pair's_order": {"agree": 2, "disagree": 0, "too_close_to_tell": 1}, "mean_difference": -0.393, "mean_absolute_difference_as_percent_of_the_mean_size": 16.6, "mean_absolute_difference_in_changes_between_members_as_percent_of_their_mean_size": 44.4}, "LDA against r²SCAN+rVV10": {"on_each_member's_sign": {"agree": 3, "disagree": 0}, "on_each_pair's_order": {"agree": 1, "disagree": 0, "too_close_to_tell": 2}, "mean_difference": -0.4, "mean_absolute_difference_as_percent_of_the_mean_size": 16.9, "mean_absolute_difference_in_changes_between_members_as_percent_of_their_mean_size": 144.4}, "HSE06 against r²SCAN+rVV10": {"on_each_member's_sign": {"agree": 3, "disagree": 0}, "on_each_pair's_order": {"agree": 2, "disagree": 0, "too_close_to_tell": 1}, "mean_difference": 1.15, "mean_absolute_difference_as_percent_of_the_mean_size": 48.6, "mean_absolute_difference_in_changes_between_members_as_percent_of_their_mean_size": 44.4}, "dielectric-dependent hybrid against r²SCAN+rVV10": {"on_each_member's_sign": {"agree": 3, "disagree": 0}, "on_each_pair's_order": {"agree": 2, "disagree": 0, "too_close_to_tell": 1}, "mean_difference": 1.26, "mean_absolute_difference_as_percent_of_the_mean_size": 53.2, "mean_absolute_difference_in_changes_between_members_as_percent_of_their_mean_size": 33.3}}}]}